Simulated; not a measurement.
{"formula": "Cs3Rb2Cl3F2", "space_group": "I4/mmm", "property": "orbital make-up of the electronic states", "method": {"name": "r²SCAN+rVV10, with Löwdin's projections of the states", "program": "our DFT code", "known_error": "In our tests on 61 crystals, our DFT code and VASP agreed within 0.05 eV on a centre and 1 point on a share nine times in ten, but another choice of orbitals often changes a share by 10 to 60% of itself, and typically moves a centre by 0.1 eV, or by 0.3 for an early metal's d and 0.7 for a metal's p."}, "notes": ["Our DFT code projects the states on free atoms' orbitals, made orthogonal by Löwdin's method, and our own script averages over energy, so counts and shares are approximate.", "A shell's centre is the mean energy of the middle 80% of its filled states, over all its element's atoms, and its marks are the means around their 10% and 90% points. Its count includes its share of the bonds, so a formally empty shell has one too.", "What a shell has below the lowest energy that is counted, as in the 2s bands of N, O and F, is left out, so its count can be short.", "Energies are from the valence-band top, and states are counted down to −12 eV, or −17 for Cs 5p and Rb 4p. A shell may have gaps between its marks, so its centre is a mean and needn't be a level. Weight in a distant band can pull a mark far out, and the centre too.", "The shares of the highest filled and the lowest empty state are means over any states that are degenerate with them. Those within 0.3 eV can differ, since a flatter band nearby can outweigh that state.", "The empty d shell of Cs isn't projected on, so the other atoms' shares take in part of that weight.", "These states are calculated without spin–orbit coupling, which would split Cs 5p and Rb 4p.", "The remaining notes are on the crystal's structure and ground state.", "The gap of a halide in r²SCAN+rVV10 is typically 25 to 35% too narrow, by our tests."], "caution": "Some of these results are doubtful; see the notes after them.", "values": {"filled_shells": {"Cs 5p": {"electrons_per_atom": 6.0, "centre_eV": -6.0, "lower_mark_eV": -6.5, "upper_mark_eV": -5.7}, "Rb 4p": {"electrons_per_atom": 6.0, "centre_eV": -8.08, "lower_mark_eV": -8.5, "upper_mark_eV": -7.6}, "Cl 3p": {"electrons_per_atom": 5.8, "centre_eV": -0.32, "lower_mark_eV": -0.8, "upper_mark_eV": -0.1}, "F 2p": {"electrons_per_atom": 5.9, "centre_eV": -1.03, "lower_mark_eV": -1.6, "upper_mark_eV": -0.7}}, "shares_within_0.3_eV_of_the_valence_band_top_percent": {"Cl 3p": 94, "F 2p": 2, "the rest": 4}, "shares_within_0.3_eV_of_the_conduction_band_bottom_percent": {"Cl 3p": 2, "the rest": 98}, "shares_of_the_highest_filled_state_percent": {"Cl 3p": 97, "the rest": 3}, "shares_of_the_lowest_empty_state_percent": {"the rest": 100}}, "structure": {"cell": {"a": 5.037, "c": 27.771}, "sites": [["Cs", "2a", 0, 0, 0], ["Cs", "4e", 0, 0, 0.3787], ["Rb", "4d", 0, 0.5, 0.25], ["Cl", "2b", 0, 0, 0.5], ["Cl", "4e", 0, 0, 0.1332], ["F", "4e", 0, 0, 0.2802]], "relaxed_in": "r²SCAN+rVV10", "starting_structure": "a calculated one from the Alexandria database"}, "ground_state": {"method": "r²SCAN+rVV10", "program": "our DFT code", "energy_above_hull_meV_per_atom": 76, "magnetic_order": "none"}, "notes_on_the_results": {"notes": ["The highest energy at which Cs 5p holds most of the states is −5.69 eV, and the next band begins 4.30 eV above that. The highest energy at which Rb 4p holds most of the states is −7.44 eV, and the next band begins 0.80 eV above that.", "The rest of the states lies in shells that aren't named, such as most elements' outer s, or in no orbital, as between the atoms. At the conduction-band bottom it is so large that the named shells are a poor description. Most metals' empty p shells aren't projected on, so their neighbours' counts and shares take in part of that weight."]}, "run_times": {"this_property": ["Our DFT code, r²SCAN+rVV10 single point with density of states (10 atoms, 5×5×5 k-mesh, 11×11×11 k-mesh for the density of states): 40 s on 16 vCPUs (Intel Xeon)."]}}